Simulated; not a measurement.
{"formula": "C10H12Cl2CuN4O2", "space_group": "P-1", "property": "effective masses", "method": {"name": "r²SCAN+rVV10 without spin–orbit coupling or phonons, as the bare bands' conductivity masses, averaged over each edge's carriers at 300 K", "program": "The DFT code and BoltzTraP2 26.3.1"}, "notes": ["A carrier's mass is the harmonic mean over directions.", "The distance to the next band is the least at one k-point, among the states within 0.1 eV of the edge.", "The moments are held in their order, which a real crystal may have lost at 300 K. Another order, even of nearly the same energy, can halve or double a heavy mass.", "Values are capped at 50 mₑ. A heavier mass is only rough, and the interpolation's noise can make it far too light.", "Coordinates of k are in the reciprocal axes of the conventional cell.", "The remaining notes are on the crystal's structure and ground state.", "r²SCAN binds monovalent Cu in oxides too weakly against divalent Cu and the metal, by about 0.1 eV for each Cu atom in our test against measurement. So it makes Cu₂O unstable against CuO and Cu, though the real one is stable. r²SCAN binds monovalent Cu in halides too weakly against divalent Cu and the metal, by 0.3 to 0.5 eV for each Cu atom in our tests against measurement. So it makes the real CuCl, CuBr and CuI unstable, and halides with less Cu too stable.", "Without a U, the gap in r²SCAN+rVV10 of a compound with moments on an open d shell can be several times too narrow.", "r²SCAN+rVV10 can choose the wrong magnetic order, or give one to a crystal that really has none."], "caution": "Some of these results are doubtful; see the notes after them.", "values": {"electron_mass_mₑ": 15, "electron_masses_by_direction_mₑ": {"at 17° from a": 12, "at 18° from b": 14, "at 19° from the normal to the ab plane": 22}, "electron_density_of_states_mass_mₑ": 8.6, "effective_density_of_conduction_states_at_300_K_per_cm3": 6.3e+20, "conduction_bottom_at": "zone-boundary point k = (0, 0, 0.5)", "distance_to_the_next_conduction_band_of_its_spin_eV": 0.05, "hole_mass_mₑ": 13, "hole_masses_by_direction_mₑ": {"at 3° from [1−10]": 4.7, "at 4° from [111]": "over 50", "at 11° from [11−1]": "over 50"}, "hole_density_of_states_mass_mₑ": 11, "effective_density_of_valence_states_at_300_K_per_cm3": 8.8e+20, "valence_top_at": "zone-boundary point k = (0, 0.5, 0.5)", "distance_to_the_next_valence_band_of_its_spin_eV": 0.03}, "structure": {"cell": {"a": 7.881, "b": 8.044, "c": 11.317, "alpha": 73.57, "beta": 74.69, "gamma": 72.18}, "sites": [["Cu", "2i", 0.171, 0.2886, 0.2651], ["C", "2i", 0.0847, 0.1605, 0.697], ["C", "2i", 0.1353, 0.2335, 0.7762], ["C", "2i", 0.2011, 0.3496, 0.5227], ["C", "2i", 0.2219, 0.3716, 0.7231], ["C", "2i", 0.2592, 0.4301, 0.5938], ["C", "2i", 0.2606, 0.5554, 0.0301], ["C", "2i", 0.3116, 0.5881, 0.2127], ["C", "2i", 0.3173, 0.7093, 0.9626], ["C", "2i", 0.3717, 0.7419, 0.1519], ["C", "2i", 0.3745, 0.8031, 0.0238], ["O", "2i", 0.0198, 0.1445, 0.3908], ["O", "2i", 0.3401, 0.8032, 0.5664], ["N", "2i", 0.1152, 0.219, 0.5729], ["N", "2i", 0.221, 0.4057, 0.3905], ["N", "2i", 0.2584, 0.495, 0.1526], ["N", "2i", 0.2978, 0.5323, 0.3414], ["H", "2i", 0.0395, 0.1538, 0.4724], ["H", "2i", 0.0162, 0.0529, 0.7341], ["H", "2i", 0.1134, 0.8282, 0.6042], ["H", "2i", 0.1064, 0.1837, 0.8771], ["H", "2i", 0.213, 0.4786, -0.0129], ["H", "2i", 0.2612, 0.4336, 0.7818], ["H", "2i", 0.3275, 0.5363, 0.5497], ["H", "2i", 0.3154, 0.7549, 0.8633], ["H", "2i", 0.366, 0.8743, 0.4809], ["H", "2i", 0.3964, 0.8489, 0.6139], ["H", "2i", 0.4084, 0.8129, 0.2061], ["H", "2i", 0.4191, 0.9225, -0.0283], ["Cl", "2i", 0.0938, 0.2157, 0.1105], ["Cl", "2i", 0.4528, 0.0521, 0.3006]], "relaxed_in": "r²SCAN+rVV10", "starting_structure": "a measured one from the Crystallography Open Database"}, "ground_state": {"method": "r²SCAN+rVV10", "program": "dft", "energy_above_hull_meV_per_atom": 263, "magnetic_order": "antiferromagnetic", "kind_of_order_is_decided_in_this_method": false}, "notes_on_the_results": {"notes": ["Holes, whose edge lies at the zone-boundary point k = (0, 0.5, 0.5): 4.70 mₑ at 3° from [1−10], 68 at 4° from [111] and 130 at 11° from [11−1], with a harmonic mean of 12.8. Their density-of-states mass, with all bands and valleys, is 10.8 mₑ. At the edge's own wavevector, the next band of its spin lies 0.10 eV lower. Among the states within 0.1 eV of the edge, that vertical distance falls to about 0.03 eV.", "The gap of these bands, 1.25 eV, is well under HSE06's, 2.47, but HSE06 can overstate the gaps of such compounds, so either may be the nearer.", "The remaining notes are on the crystal's structure and ground state.", "Its volume ends 6% smaller than in the measured structure from which it began. The calculation leaves out thermal and zero-point expansion.", "The magnetic order is undecided, since the lowest states are too close to rank with confidence."], "on_the_method": {"known_error": "We have no test on magnets or on crystals of molecules or on bands as narrow as its electrons' and holes', whose masses depend strongly on the functional, and whose real carriers often hop as small polarons."}}, "run_times": {"this_property": ["r²SCAN+rVV10 single point with band energies, 5 runs (62 atoms, 75 k-points, spin-polarised): from 89 s (bands at 46 k-points) to 4.2 min (bands at 320 k-points) on 16 vCPUs, summing to 15 min.", "BoltzTraP2, band interpolation and Boltzmann transport (62 atoms, 12 bands, 226 irreducible k-points): 5 s on 4 vCPUs (AMD EPYC).", "Together these used 4.0 vCPU-hours."]}}